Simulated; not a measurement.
{"formula": "Ba6AuP3", "space_group": "P2_1/m", "property": "orbital make-up of the electronic states", "method": {"name": "r²SCAN+rVV10, with Löwdin's projections of the states", "program": "our DFT code", "known_error": "In our tests on 61 crystals, our DFT code and VASP agreed within 0.05 eV on a centre and 1 point on a share nine times in ten, but another choice of orbitals often changes a share by 10 to 60% of itself, and typically moves a centre by 0.1 eV, or by 0.3 for an early metal's d and 0.7 for a metal's p."}, "notes": ["Our DFT code projects the states on free atoms' orbitals, made orthogonal by Löwdin's method, and our own script averages over energy, so counts and shares are approximate.", "A shell's centre is the mean energy of the middle 80% of its filled states, over all its element's atoms, and its marks are the means around their 10% and 90% points. Its count includes its share of the bonds, so a formally empty shell has one too.", "Energies are from the valence-band top, and states are counted down to −12 eV, or −17 for Ba 5p and P 3p. A shell may have gaps between its marks, so its centre is a mean and needn't be a level. Weight in a distant band can pull a mark far out, and the centre too.", "The shares of the highest filled and the lowest empty state are means over any states that are degenerate with them. Those within 0.3 eV can differ, since a flatter band nearby can outweigh that state.", "The rest of the states lies in shells that aren't named, such as most elements' outer s, or in no orbital, as between the atoms. At the lowest empty state it is so large that the named shells are a poor description. Most metals' empty p shells aren't projected on, so their neighbours' counts and shares take in part of that weight.", "The empty d shell of Ba is projected on for the shares, and not for the counts.", "The d shell of Ba is wide enough to take in part of the neighbours' states, so its weight in the filled states can be too high.", "These states are calculated without spin–orbit coupling, which would split Au 5d and Ba 5p."], "caution": "The crystal's structure or ground state is in some doubt; see the notes after the results.", "structure": {"cell": {"a": 12.753, "b": 4.726, "c": 13.513, "beta": 108.76}, "sites": [["Ba", "2e", 0.0275, 0.25, 0.391], ["Ba", "2e", 0.0961, 0.25, 0.9371], ["Ba", "2e", 0.3793, 0.25, 0.5475], ["Ba", "2e", 0.5835, 0.25, 0.9127], ["Ba", "2e", 0.6874, 0.25, 0.2439], ["Ba", "2e", 0.7604, 0.25, 0.7163], ["Au", "2e", 0.4452, 0.25, 0.3148], ["P", "2e", 0.0694, 0.25, 0.1703], ["P", "2e", 0.3375, 0.25, 0.9156], ["P", "2e", 0.8173, 0.25, 0.4918]], "relaxed_in": "r²SCAN+rVV10", "starting_structure": "a calculated one from the Alexandria database"}, "values": {"filled_shells": {"Ba 5p": {"electrons_per_atom": 6.0, "centre_eV": -14.17, "lower_mark_eV": -14.6, "upper_mark_eV": -13.8}, "Au 5d": {"electrons_per_atom": 9.9, "centre_eV": -4.5, "lower_mark_eV": -4.6, "upper_mark_eV": -4.4}, "P 3p": {"electrons_per_atom": 4.9, "centre_eV": -1.92, "lower_mark_eV": -2.6, "upper_mark_eV": -1.5}}, "shares_within_0.3_eV_of_the_valence_band_top_percent": {"Ba 5d": 60, "P 3p": 8, "the rest": 31}, "shares_within_0.3_eV_of_the_conduction_band_bottom_percent": {"Ba 5d": 77, "P 3p": 4, "the rest": 19}, "shares_of_the_highest_filled_state_percent": {"Ba 5d": 54, "P 3p": 13, "the rest": 33}, "shares_of_the_lowest_empty_state_percent": {"Ba 5d": 48, "P 3p": 5, "the rest": 47}}, "ground_state": {"method": "r²SCAN+rVV10", "program": "our DFT code", "energy_above_hull_meV_per_atom": 71, "magnetic_order": "none"}, "notes_on_the_results": {"notes": ["The highest energy at which Ba 5p holds most of the states is −13.70 eV, and the next band begins 4.15 eV above that.", "The remaining notes are on the crystal's structure and ground state.", "In r²SCAN+rVV10, a gap as narrow as this crystal's is often half the real one, or less."]}, "run_times": {"this_property": ["Our DFT code, r²SCAN+rVV10 single point with density of states, 2 runs (20 atoms, 54 k-points, 300-point k-mesh for the density of states): 76 to 83 s each on 16 vCPUs (AMD EPYC).", "Of these, the runs added for the analysis of the shells (methods run: r²SCAN+rVV10) used 20 vCPU-minutes.", "Of these, the runs added for the analysis of the band edges (methods run: r²SCAN+rVV10) used 22 vCPU-minutes.", "A calculation may also rest on runs that weren't added for it."]}}